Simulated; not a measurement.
{"formula": "La12Rh6Sn", "space_group": "Im-3", "property": "Bader charges", "method": {"name": "r²SCAN, with Bader's analysis of the density", "program": "our DFT code", "known_error": "In our tests on over 100 crystals, our DFT code's and VASP's mean charges of an element differed by 0.01 e in the median, and by about 0.3 e at most, in perchlorates, where our DFT code's match a calculation with all the electrons."}, "notes": ["A Bader charge is not an oxidation state: in a salt it's usually smaller, and in an alloy it also counts how the atoms share the space.", "Our own script averages the atoms' charges, and gives any maximum of the density on a bond between two like atoms of a non-metal or metalloid to those atoms.", "Electrons between the atoms, as in an electride, count as an atom's unless the density has a maximum there.", "The values leave out spin–orbit coupling."], "values": {"mean_charges_e": {"La": 1.0, "Rh": -1.6, "Sn": -1.95}, "mean_basin_volumes_Å3": {"La": 28.1, "Rh": 27.4, "Sn": 49.7}, "electrons_outside_the_atoms_per_formula_unit": 0.47}, "structure": {"cell": {"a": 10.372}, "sites": [["La", "24g", 0, 0.1828, 0.3111], ["Rh", "12e", 0.1394, 0, 0.5], ["Sn", "2a", 0, 0, 0]], "relaxed_in": "r²SCAN", "starting_structure": "a calculated one from the Alexandria database"}, "ground_state": {"method": "r²SCAN", "program": "our DFT code", "energy_above_hull_meV_per_atom": 23, "magnetic_order": "none"}, "notes_on_the_results": {"notes": ["The density has maxima away from the nuclei, whose 0.47 electrons per formula unit belong to no atom."]}, "run_times": {"this_property": ["Our DFT code, r²SCAN single point with Bader charges (19 atoms, 6×6×6 k-mesh): 17 s on 16 vCPUs (AMD EPYC)."]}}